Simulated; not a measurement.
{"title": "H• breaking the Si–Si dimer bond of (*Si)₂(*SiH)SiH, on Si(100)-(2×1), with one H on each dimer atom (strained by -2%)", "sort": "a radical's attack on a dimer bond", "process": "chemical etching, by neutral molecules or atoms in a vacuum, with no ions, light or solvent", "equation": "(*Si)₂(*SiH)SiH + H(g) → (*Si)₂SiH₂ + *SiH•", "notation": "A star marks an atom that is bound to the rest of the solid, a dot a dangling bond, and (g) one molecule or atom in the gas.", "surface": "Si(100)-(2×1), with one H on each dimer atom. The slab was compressed by 2% along both directions of its plane, and its held atoms kept their heights.", "molecules": ["H, hydrogen atom"], "series": [{"series": "A radical breaks one of a surface atom's bonds (the etchant: H; the surface: Si(100)-(2×1), with one H on each dimer atom; the site: 1; the atom's end groups: H; the atom's bonds to the solid: 3; the atom that the radical attacks: the reacting one; the strain, in %: -2; the kind of bond: one to the solid)", "what_changes": "the bond", "here": "to *SiH (a dimer bond)"}, {"series": "A radical breaks one of a surface atom's bonds (the etchant: H; the surface: Si(100)-(2×1), with one H on each dimer atom; the site: 1; the bond: to *SiH (a dimer bond); the atom's end groups: H; the atom's bonds to the solid: 3; the atom that the radical attacks: the reacting one)", "what_changes": "the strain, in %", "here": "-2"}], "method": {"slab": "The slab was cut from the bulk crystal, with 7 atomic layers and an H-capped back. The lowest 2 layers and their H are held. For this record DFT relaxed all but the 32 held atoms of the slab's 80 (Si₅₆H₂₄), in a periodic cell of 10.65 by 10.65 Å at 90° (1.14 nm²) that is 25 Å high. The cell's sides and the held atoms' places were set beforehand, with our DFT code, another plane-wave PAW code.", "dft": "Plane-wave PAW DFT in VASP 6.6.1, with a cutoff of 500 eV, a 2×2 mesh of k-points shifted from Γ by 0.5 and 0.5 of a step, Gaussian smearing of 0.01 eV and a dipole correction. Each gas is one molecule in a box, at the same cutoff. The PAW datasets are VASP's H_GW and Si, whose projectors are applied in real space on slabs. Structures were converged on r²SCAN+rVV10's own forces, to 0.03 eV/Å unless a doubt says otherwise, by our optimiser, in which a learned potential only chooses the next point. Each energy is then a single point from a fresh start, with its total moment held at a whole number. Where a closed shell on a slab had orbitals that polarise easily, or a narrow gap, a start with opposed moments was tried too, and a triplet if that won, if the gap was narrow or, in r²SCAN+rVV10, if one atom had filled and empty levels close together. A molecule with a small gap was tried at other total moments. Other methods began from r²SCAN+rVV10's moments, and on a slab kept an open shell's total. The lowest state is given, and that search can miss a lower one. The values in HSE06-D3(BJ), rev-vdW-DF2 and RPBE are such single points on r²SCAN+rVV10's structures, and not those methods' own minima or saddles. RPBE has no dispersion term, so can put a state that dispersion binds, as it does a large adsorbed molecule, far too high. Short launches in RPBE start each run, seed its spins, and print the charges of r²SCAN+rVV10's orbitals, which they then hold still. Their energies and forces, of which VASP can warn, aren't used. HSE06's exact exchange is on VASP's coarser grid (PRECFOCK = Fast), which by an estimate puts about 1% of such cases off by 0.02 to 0.05 eV, or over 10% of a small value.", "search": "Paths were searched with the potential PET-MAD (PET-MAD-S 1.6, learned from r²SCAN without spin), with D3(BJ) added. From 1 choice of reacting atoms it relaxed 80 poses with the bonds half made, tried to climb from 6 of them to saddles, and drove the bonds from 10 other starts, and found 5 paths, repeats included. The lowest paths, if any, were then tried in DFT. A lower path, or another reaction altogether, may exist. Any barrier between the gas and the path's start wasn't searched for in DFT. Beside those counts, a second search from 25 new starts, with another learned potential, offered DFT no further path. Paths that begin after some other reaction were refused. The lowest product was also sought by a second search, from new starts. Products with no other broken bond were also sought from every side of the bond. The searches for paths gave DFT none of this step. In a further try DFT led the etchant to the bond along 5 open lines, which PET-MAD had helped to choose. On a line, one of the etchant's atoms was held near points 0.2 Å apart while the rest relaxed roughly, and was then let go. Saddles were sought freely from the humps of any line that ended as asked. Of 5 starts, 3 gave the step's new bonds with no other change, and 2 took the etchant to another atom or bond. The path that is given came from that try.", "clusters": "A value “on a cluster” is the slab's in HSE06-D3(BJ), plus the named method's less HSE06-D3(BJ)'s on H15Si9, which is cut from each structure around the reacting atoms, with H on its 12 cut bonds. A gas is its own cluster. Those runs are PySCF's, all-electron and scalar-relativistic (X2C), with density fitting and no counterpoise correction. The functionals are in x2c-TZVPPall with added diffuse functions, and the VV10 and rVV10 terms are evaluated on densities that were converged without them. Whatever the cluster leaves out, such as most of a molecule's binding by dispersion, stays the hybrid's. As a test of the cut, the change from r²SCAN+rVV10 to HSE06-D3(BJ) in the reaction energy differs by 0.05 eV between cluster and slab, or 4% of that value. In six steps of deposition, ωB97M-V's values on a cluster lay a mean 0.07 eV (6%) from its values on the whole slab in our DFT code, mostly binding more, and 0.19 eV (25%) for one adsorption.", "zero_point_terms": "They are harmonic, from the vibrations of 9 atoms at and around the reacting bonds, with all the others held. DFT's are from central differences of 0.03 Å, which soften the turning of an X–H, so that a free H₂'s or HF's reads up to about 200i cm⁻¹. "}, "known_errors": ["For five abstractions of H from silanes and germane by H or Br atoms in the gas, whose measured activation energies are 0.03 to 0.22 eV, r²SCAN+rVV10 and HSE06-D3(BJ) gave no barrier, and CCSD(T) on r²SCAN+rVV10's paths was 67% too low, so all missed our mark. The highest step of one atom's removal didn't predict the measured activation energies of eight whole etches of Si and SiO₂, and missed our mark. Three of those, all by halogens or their atoms, had a stage for which no path to a stable product was found, and the other five were off by 0.8 eV on average (about 80%). These checks, and any counts of repeated searches, are from calculations in our DFT code, another code. The quickest 26 of 28 steps that were searched afresh in both codes had the same sort of outcome, though in one a search found only a part of the path. Their r²SCAN+rVV10 barriers and other energies differed by a mean 0.018 eV (under 2%), and by at most 0.05 eV but for two reaction energies (0.13 and 0.28 eV), whose searches probably found different products. The other 2 weren't compared.", "In a random 44 steps with a whole barrier, a harder search from another seed moved that by a mean 0.04 eV (3%), and lowered no highest saddle by over 0.05 eV, but in two it found only a barrier 0.3 or 0.5 eV (5 or 48%) higher. Of eight with a partial or stray path, it lowered one by 1.05 eV (75% of those barriers' mean). Of 11 with no barrier, it gave a saddle in one. ", "Energies are electronic ones, extrapolated to no smearing, with no zero-point, thermal or entropy terms and no spin–orbit coupling. They hold for this slab and coverage, and the slab's size wasn't varied for this case."], "doubts": ["Semilocal DFT spreads an unpaired electron too widely, which usually lowers a radical's barriers, and can remove them.", "This is the flat monohydride, whereas a wafer that was last cleaned in HF is rougher and richer in H."], "reacting_bonds": {"mechanism_searched": "The radical binds to the reacting Si atom, and the bond parts. An attack on the bond's other atom is another step.", "site_and_mechanism": "directly", "bonds_to_form": ["Si49–H81"], "bonds_to_break": ["Si49–Si52"]}, "outcome": "No barrier was found along this path. DFT followed it to the reacted state. It starts 0.05 eV below the reactants apart, with the gas's nearest atom 2.5 Å from one of the surface's. The etchant was led in along one line, and was let go 1.9 Å from the atom at which it was aimed. From any point to a later one the energy rose by no more than 0.01 eV. A free etchant may well be drawn to another atom first.", "values": [{"quantity": "barrier from the path's start to its end", "definition": "No saddle was found, in r²SCAN+rVV10. The other methods didn't test that.", "eV": {"r²SCAN+rVV10": 0.0}}, {"quantity": "reaction energy", "definition": "The energy of the path's end less that of the reactants apart. It's negative where the step releases energy. The product is the minimum in which this path ends, and may not be the lowest.", "eV": {"r²SCAN+rVV10": -1.27, "HSE06-D3(BJ)": -1.21, "rev-vdW-DF2": -1.31, "RPBE": -1.04, "ωB97M-V on a cluster": -1.26}, "agreement": "The slab's 3 methods with dispersion agree on the sign, and span 0.10 eV, or 8% of r²SCAN+rVV10's value. RPBE, without dispersion, has the same sign as r²SCAN+rVV10.", "zero_point_term_to_add_eV": {"r²SCAN+rVV10": 0.17}}], "notes": ["A separate search over sites and conformers found no product of this equation alone that lies more than 0.05 eV below this path's."], "states": {"about": "All of these are r²SCAN+rVV10's, unless a key names another method. An atom's number is its place in the cell, and a bonded neighbour is any atom within about 1.3 times the sum of the covalent radii, which at a saddle can be a mere contact. Energies count from the surface before the step, with any arriving gas far away. Stiff vibrations are the harmonic ones above 1300 cm⁻¹, of the atoms around the reacting bonds alone. An atom's moment is that within its Voronoi cell. A slab's gap and edges are those of the whole thin slab at its k-points, surface states and underside included, so they aren't the material's own. Those points omit Γ, so they can overstate even the slab's gap, and serve only to compare states. The dipole is the whole cell's, and is positive where its positive end is on top. Bader's charges are left out where their basins were doubtful, and on a slab with covalent bonds between like atoms, where their signs can mislead. Hirshfeld's are on another scale, and are usually several times smaller. ", "in_order": [{"state": "the surface before the step", "is": "a minimum", "lengths_Å": {"Si49–Si52": 2.4}, "stiff_vibrations_per_cm": [2156, 2163], "bonded_neighbours_Å": {"Si49": "H73 1.49, Si48 2.33, Si41 2.33, Si52 2.40", "Si52": "H76 1.49, Si44 2.33, Si43 2.33, Si49 2.40"}, "hirshfeld_charges_e": {"Si49": 0.07, "Si52": 0.07}, "gap_eV": {"r²SCAN+rVV10": 1.65, "HSE06-D3(BJ)": 2.11}, "band_edges_from_the_vacuum_eV": {"r²SCAN+rVV10": {"highest_filled": -5.05, "lowest_empty": -3.39}, "HSE06-D3(BJ)": {"highest_filled": -5.29, "lowest_empty": -3.18}}, "dipole_e_Å": 0.04}, {"state": "the arriving gas", "is": "an atom of H", "bonded_neighbours_Å": {"H81": "none"}, "hirshfeld_charges_e": {"H81": 0.0}, "moments_muB": {"molecule": 1.0, "H81": 1.0}}, {"state": "the path's start", "is": "no minimum, but the outer end of the line along which the etchant was led", "energy_eV": -0.05, "lengths_Å": {"Si49–H81": 3.9, "Si49–Si52": 2.4}}, {"state": "the path's end", "is": "a minimum", "energy_eV": -1.27, "lengths_Å": {"Si49–H81": 1.49, "Si49–Si52": 3.82}, "stiff_vibrations_per_cm": [2150, 2156, 2172], "bonded_neighbours_Å": {"Si49": "H73 1.49, H81 1.49, Si41 2.33, Si48 2.33", "Si52": "H76 1.49, Si44 2.30, Si43 2.30", "H81": "Si49 1.49"}, "hirshfeld_charges_e": {"Si49": 0.12, "Si52": 0.1, "H81": -0.07}, "moments_muB": {"cell": 1.0, "Si52": 0.61}, "gap_eV": {"r²SCAN+rVV10": 1.3, "HSE06-D3(BJ)": 1.67}, "dipole_e_Å": 0.04}]}, "structures": {"about": "Positions in Å of the reacting groups and the atoms that hold them, with the vacuum along +z. The minima and saddles are r²SCAN+rVV10's. The slab is periodic in its plane, so two bonded atoms may be printed a cell apart.", "the path's start": "Si41 4.06 6.59 13.80; Si43 3.93 1.40 13.80; Si44 6.59 4.06 13.80; Si48 1.40 3.93 13.80; Si49 3.15 4.84 15.05; Si52 4.84 3.15 15.05; H73 2.75 5.24 16.43; H76 5.24 2.75 16.43; H81 1.43 6.57 18.10", "the path's end": "Si41 4.04 6.62 13.81; Si43 3.94 1.35 13.80; Si44 6.64 4.05 13.80; Si48 1.37 3.95 13.81; Si49 2.58 5.41 15.17; Si52 5.28 2.71 15.08; H73 3.28 4.72 16.29; H76 5.94 2.05 16.25; H81 1.61 6.37 15.77"}, "run_times": ["search for the step's paths with the learned potential PET-MAD and D3(BJ), 2 runs (81 atoms): 676 to 772 s each on 16 vCPUs (AMD EPYC).", "starts for a second search with the learned potential PET-MAD and D3(BJ), 2 runs (81 atoms): 80 to 117 s each on 8 vCPUs (AMD EPYC, Intel Xeon).", "searches for saddles and their ends with a learned potential, and not DFT, 2 runs (81 atoms): 28 to 49 s each on one shared H100.", "search for the lowest product with the learned potential PET-MAD and D3(BJ), 2 runs (81 atoms): 182 to 343 s each on 16 vCPUs (AMD EPYC).", "search for open lines to the bond with the learned potential PET-MAD and D3(BJ) (81 atoms): 300 s on 16 vCPUs (AMD EPYC).", "first guesses at the step's saddles with the learned potential PET-MAD and D3(BJ) (81 atoms): 115 s on 16 vCPUs (AMD EPYC).", "relaxations with a learned potential, and not DFT (81 atoms): 16 s on one shared H100.", "checks of the proposed structures with the learned potential PET-MAD and D3(BJ) (81 atoms): 11 s on 8 vCPUs (AMD EPYC).", "search for an intact product with the learned potential PET-MAD and D3(BJ) (81 atoms): 213 s on 16 vCPUs (AMD EPYC).", "single points of a molecule or a capped cluster in HSE06-D3(BJ), ωB97M-V, r²SCAN+rVV10, in a triple-zeta basis, in PySCF, 3 runs (1 to 24 atoms): 7 to 692 s each on 8 vCPUs (AMD EPYC, Intel Xeon)."]}